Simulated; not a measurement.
{"material": "amorphous SiO₂/largely crystalline HfO₂ with an oxide layer of 75% Sn and 25% Sc", "family": "dipole layers between amorphous silica and largely crystalline hafnia", "design": {"dopant": "Sc", "codopant": "Sn", "share": 75}, "added_cations_1e14_per_cm2": {"Sc": 1.81, "Sn": 5.44}, "method": "Learned potentials made this structure. NEP89 quenched the two films, and PET-MAD relaxed them, and then, with every mass set to 25 u, melted the middle of the stack at 5000 K, held it at 3200 K for 4.5 ps, cooled it to 1400 K in 9 ps and then to 100 K, and relaxed it. r²SCAN at 500 eV (PAW, Γ point, dipole correction) then relaxed it for up to 12 steps, towards 0.12 eV/Å. Atoms tagged 0 stayed where the potentials put them, and those tagged 2 moved as one body. The undoped stacks' and crystalline oxides' values were calculated beforehand in the DFT code, with the same PAW files. A threshold shift is the vacuum step of a blank, which is the same stack with a layer of HfO₂, less this stack's.", "check_against_measurements": "This method missed its check: for six elements, differences between mean shifts were 0.32 V off, where 0.25 was allowed and predicting no change gives 0.44. That supports a large change's direction, and not its size. The other quantities are unchecked. Measured with Sc alone, in other stacks: −0.05 V for a whole film of its oxide, with fixed charge taken out (Adachi et al., ECS Transactions 11(4), 157, 2007). No measured shift was compared for Sn.", "limits": "There is no silicon channel, gate metal or fixed charge, and the layer was put at the interface by hand. The potentials have no explicit long-range electrostatics. PET-MAD's energies favour large dipoles more than r²SCAN's do, so it probably exaggerates differences between layers. The slab's free faces can set its gap. The melt's height is fixed by an assumed volume for each oxide, which the added thickness mostly repeats.", "note": "This is one small glass. Its step scatters from glass to glass by 0.6 to 1.2 V, depending on the layer, so only the mean of many is a prediction. A state's shares are as the DFT code divides it among the atoms, and another division would give other shares.", "zero_of_the_shifts": "The blank only adds HfO₂ to HfO₂, which should shift nothing, yet its vacuum step lies 0.26 ± 0.05 V from that of the stack with no layer, for an unknown cause. So the zero of these shifts is unsure by about that much, and those from the blank were mostly more negative than the measured ones. This layer's mean shift is negative from the blank and positive from the stack with no layer, so the calculation doesn't show which way it moves a threshold.", "threshold_shift_of_all_cells_V": {"mean": -0.063, "standard_error": 0.071, "cells": 120, "mean_from_the_stack_with_no_layer": 0.221}, "r2SCAN": {"vacuum_step_hafnia_less_silica_eV": -1.554, "slab_gap_eV": 3.009, "highest_filled_state_shares": {"O": 0.96, "Si": 0.01, "Hf": 0.01, "Sn": 0.02, "Sc": 0.01}, "lowest_empty_state_shares": {"O": 0.58, "Si": 0.03, "Hf": 0.02, "Sn": 0.34, "Sc": 0.02}, "threshold_shift_V": -0.034, "largest_force_left_eV_per_angstrom": 0.349, "dopants": {"Sc": {"effective_coordination_number": 4.25, "oxygen_bond_angstrom": 2.028, "share_of_its_oxygens_on_Si": 0.55, "share_of_its_oxygens_on_Hf": 0.27}, "Sn": {"effective_coordination_number": 4.31, "oxygen_bond_angstrom": 1.995, "share_of_its_oxygens_on_Si": 0.5, "share_of_its_oxygens_on_Hf": 0.32}}, "Si_O_Si_bridges": 41, "oxygens_on_one_Si": 14, "O_O_bonds": 0}, "structure_from_the_learned_potentials": {"cell_angstrom": [10.5, 10.5, 29.0], "elements": "O Si O O Si O O O O O O O Si Si O O Si Si O O Si O O O O O O Si Si O Si Si O Si Si Si O Si O O O Si Si O O O O O Si Si O O Si Si O O O O O O Si O O O O Si O O O O Si O O O O Hf O O Hf O O O O O O O Hf O O O O O O Hf O O O O Hf O O O Hf Hf O O Hf Hf O O O O O O O O Hf O Hf O Hf Hf O Hf O Hf O Hf O Hf Hf O Hf O O Hf O Hf Hf O O Hf O Hf Sn Sc O O O Sn O O O O O O Sn O Sn Sc O O O O Sn Sn O", "tags": "11101010001001110000010010011111101100010101111100010010000101001011001012222211221111222121212211221211112221111112122212222121211121212221121111111111111111111111111", "positions_angstrom": [[4.836, 4.685, 10.023], [2.254, 4.803, 12.938], [10.376, 2.044, 10.801], [10.174, 3.996, 5.123], [6.792, 1.415, 13.294], [6.128, 1.006, 5.6], [3.364, 9.074, 10.728], [4.032, 7.667, 8.224], [0.287, 7.834, 7.438], [8.171, 8.088, 7.788], [5.962, 10.48, 13.219], [9.475, 1.37, 5.514], [5.433, 10.312, 6.495], [4.008, 3.438, 9.279], [9.671, 8.467, 9.782], [7.88, 8.58, 11.746], [9.619, 8.668, 8.188], [2.504, 10.096, 6.756], [2.319, 4.42, 5.501], [2.261, 8.677, 5.954], [0.765, 8.012, 5.894], [6.744, 6.731, 9.808], [1.303, 0.606, 6.384], [10.314, 9.224, 5.283], [9.14, 6.295, 11.399], [5.412, 8.695, 6.177], [7.575, 3.194, 5.424], [5.678, 5.864, 10.759], [4.579, 3.454, 13.903], [4.988, 2.07, 9.485], [8.275, 5.05, 11.996], [8.736, 2.141, 10.956], [0.038, 4.229, 9.591], [4.936, 7.294, 6.92], [8.894, 5.27, 15.074], [0.974, 3.306, 10.524], [6.409, 2.52, 7.727], [6.594, 1.3, 8.788], [6.242, 6.45, 7.367], [2.493, 3.048, 9.926], [8.523, 5.543, 8.346], [9.292, 7.942, 11.295], [10.264, 0.127, 6.168], [7.898, 1.385, 9.702], [0.132, 8.36, 12.141], [1.201, 4.097, 11.928], [8.386, 3.718, 11.063], [6.672, 5.367, 11.986], [9.132, 2.937, 5.831], [0.816, 5.0, 5.755], [6.099, 10.469, 7.978], [1.858, 7.409, 9.635], [6.217, 2.586, 6.102], [9.75, 4.507, 8.22], [9.083, 5.94, 18.254], [9.269, 3.171, 7.435], [0.504, 5.069, 7.353], [4.152, 6.164, 6.043], [0.719, 6.55, 5.19], [3.743, 4.182, 12.708], [3.755, 4.588, 6.274], [10.222, 6.086, 15.373], [2.544, 9.824, 8.348], [3.454, 4.271, 7.838], [1.943, 4.494, 14.501], [7.463, 6.754, 8.36], [5.766, 2.662, 13.126], [8.023, 1.413, 12.216], [3.888, 0.28, 6.354], [4.923, 3.544, 5.775], [2.995, 8.49, 9.186], [9.679, 10.195, 7.63], [1.001, 9.243, 18.086], [2.75, 2.396, 21.857], [0.024, 2.388, 22.052], [4.154, 7.637, 22.348], [2.782, 0.639, 23.808], [8.034, 0.64, 23.809], [10.301, 4.255, 18.321], [3.602, 9.47, 18.027], [0.018, 5.884, 22.056], [8.028, 4.138, 23.823], [1.066, 6.036, 18.125], [6.592, 4.125, 20.072], [6.12, 9.354, 18.402], [6.291, 5.819, 18.149], [9.401, 4.135, 22.348], [2.778, 4.136, 23.818], [0.343, 0.633, 23.867], [5.718, 8.004, 13.848], [2.741, 5.882, 21.86], [7.437, 1.556, 14.74], [7.991, 5.882, 21.862], [7.707, 5.854, 19.757], [8.001, 2.398, 21.862], [0.024, 9.382, 22.049], [6.636, 0.732, 19.897], [3.852, 7.677, 20.095], [1.492, 2.387, 23.44], [8.03, 7.635, 23.813], [1.334, 7.662, 20.038], [5.589, 7.642, 23.877], [5.157, 7.564, 18.457], [10.189, 0.417, 18.287], [1.361, 4.014, 19.668], [9.138, 4.176, 20.17], [4.154, 4.139, 22.347], [6.742, 2.39, 23.444], [5.27, 9.387, 22.056], [6.431, 2.516, 18.147], [9.122, 0.593, 20.141], [1.164, 3.745, 16.881], [9.111, 7.556, 20.285], [3.882, 4.168, 20.232], [0.246, 2.159, 14.363], [0.339, 7.636, 23.872], [5.182, 4.126, 18.62], [5.594, 0.639, 23.87], [9.406, 7.633, 22.345], [5.587, 4.138, 23.876], [7.606, 9.39, 19.793], [4.16, 0.64, 22.344], [2.778, 7.635, 23.815], [6.738, 5.888, 23.448], [5.275, 2.391, 22.055], [7.839, 2.403, 19.712], [5.267, 5.89, 22.061], [2.458, 9.438, 19.723], [2.748, 9.386, 21.859], [2.473, 5.884, 19.692], [10.303, 7.605, 18.677], [8.869, 3.954, 16.085], [1.49, 9.383, 23.44], [9.359, 0.48, 16.518], [8.0, 9.386, 21.86], [2.591, 2.364, 19.775], [0.336, 4.134, 23.874], [9.411, 0.635, 22.342], [6.74, 9.387, 23.442], [3.879, 0.589, 20.166], [8.997, 9.197, 18.354], [1.486, 5.882, 23.444], [6.588, 7.552, 19.987], [5.238, 0.746, 18.322], [5.802, 6.433, 15.076], [1.508, 5.84, 16.034], [8.721, 4.724, 13.525], [3.793, 5.79, 18.191], [2.029, 7.666, 16.008], [5.206, 9.629, 15.016], [5.093, 4.625, 14.965], [7.678, 6.282, 15.392], [4.834, 7.054, 11.412], [9.429, 2.407, 18.328], [5.453, 0.456, 16.383], [5.167, 7.821, 16.336], [9.138, 2.069, 15.475], [1.364, 0.776, 19.591], [1.845, 2.527, 15.453], [5.955, 8.616, 11.962], [3.293, 9.818, 14.697], [2.281, 6.414, 12.813], [3.868, 2.458, 18.243], [3.693, 2.403, 14.771], [2.309, 9.532, 16.395], [1.941, 7.835, 11.558], [1.635, 0.904, 16.686]]}, "structure_after_r2SCAN": {"cell_angstrom": [10.5, 10.5, 29.0], "elements": "O Si O O Si O O O O O O O Si Si O O Si Si O O Si O O O O O O Si Si O Si Si O Si Si Si O Si O O O Si Si O O O O O Si Si O O Si Si O O O O O O Si O O O O Si O O O O Si O O O O Hf O O Hf O O O O O O O Hf O O O O O O Hf O O O O Hf O O O Hf Hf O O Hf Hf O O O O O O O O Hf O Hf O Hf Hf O Hf O Hf O Hf O Hf Hf O Hf O O Hf O Hf Hf O O Hf O Hf Sn Sc O O O Sn O O O O O O Sn O Sn Sc O O O O Sn Sn O", "tags": "11101010001001110000010010011111101100010101111100010010000101001011001012222211221111222121212211221211112221111112122212222121211121212221121111111111111111111111111", "positions_angstrom": [[4.932, 4.574, 9.919], [2.344, 4.497, 12.781], [10.429, 1.892, 10.62], [10.174, 3.996, 5.123], [6.844, 1.063, 13.067], [6.128, 1.006, 5.6], [3.589, 9.076, 10.694], [4.032, 7.667, 8.224], [0.287, 7.834, 7.438], [8.171, 8.088, 7.788], [6.083, 10.1, 12.895], [9.475, 1.37, 5.514], [5.433, 10.312, 6.495], [4.028, 3.357, 9.216], [9.787, 8.42, 9.762], [8.237, 8.439, 11.783], [9.619, 8.668, 8.188], [2.504, 10.096, 6.756], [2.319, 4.42, 5.501], [2.261, 8.677, 5.954], [0.765, 8.012, 5.894], [6.709, 6.81, 9.831], [1.303, 0.606, 6.384], [10.314, 9.224, 5.283], [9.277, 6.134, 11.257], [5.412, 8.695, 6.177], [7.575, 3.194, 5.424], [5.675, 5.752, 10.707], [4.613, 2.984, 13.507], [5.015, 1.991, 9.462], [8.392, 4.902, 11.832], [8.81, 1.979, 10.865], [0.048, 4.171, 9.562], [4.936, 7.294, 6.92], [9.027, 4.893, 14.893], [0.998, 3.171, 10.397], [6.409, 2.52, 7.727], [6.594, 1.3, 8.788], [6.242, 6.45, 7.367], [2.516, 2.938, 9.808], [8.523, 5.543, 8.346], [9.623, 7.773, 11.266], [10.264, 0.127, 6.168], [7.913, 1.258, 9.656], [0.479, 8.085, 12.1], [1.201, 3.9, 11.824], [8.387, 3.545, 10.93], [6.776, 5.293, 11.876], [9.132, 2.937, 5.831], [0.816, 5.0, 5.755], [6.099, 10.469, 7.978], [1.994, 7.394, 9.777], [6.217, 2.586, 6.102], [9.75, 4.507, 8.22], [8.82, 5.3, 17.765], [9.269, 3.171, 7.435], [0.504, 5.069, 7.353], [4.152, 6.164, 6.043], [0.719, 6.55, 5.19], [3.779, 3.821, 12.384], [3.755, 4.588, 6.274], [10.352, 5.658, 15.31], [2.544, 9.824, 8.348], [3.454, 4.271, 7.838], [2.074, 4.005, 14.306], [7.463, 6.754, 8.36], [5.797, 2.24, 12.69], [8.21, 1.183, 12.149], [3.888, 0.28, 6.354], [4.923, 3.544, 5.775], [3.033, 8.509, 9.211], [9.679, 10.195, 7.63], [0.771, 8.609, 17.469], [2.465, 1.746, 21.313], [-0.261, 1.738, 21.507], [3.869, 6.988, 21.803], [2.497, -0.011, 23.264], [7.749, -0.01, 23.264], [10.04, 3.598, 17.821], [3.39, 8.876, 17.52], [-0.267, 5.234, 21.512], [7.743, 3.489, 23.278], [0.786, 5.345, 17.759], [6.323, 3.478, 19.519], [5.881, 8.71, 17.864], [5.986, 5.187, 17.613], [9.116, 3.485, 21.803], [2.493, 3.486, 23.273], [0.058, -0.017, 23.322], [6.124, 7.583, 13.526], [2.456, 5.232, 21.316], [7.314, 1.325, 14.568], [7.706, 5.232, 21.317], [7.42, 5.213, 19.215], [7.716, 1.748, 21.317], [-0.261, 8.733, 21.504], [6.363, 0.075, 19.393], [3.567, 7.009, 19.528], [1.206, 1.737, 22.895], [7.746, 6.986, 23.268], [1.047, 7.073, 19.495], [5.304, 6.992, 23.333], [4.887, 6.952, 17.901], [9.928, -0.27, 17.752], [1.08, 3.365, 19.254], [8.859, 3.498, 19.613], [3.869, 3.489, 21.802], [6.458, 1.74, 22.9], [4.985, 8.737, 21.511], [6.167, 1.858, 17.626], [8.851, -0.055, 19.596], [1.133, 3.0, 16.59], [8.83, 6.954, 19.722], [3.627, 3.54, 19.68], [0.23, 1.792, 13.926], [0.054, 6.986, 23.328], [4.922, 3.469, 18.064], [5.309, -0.011, 23.325], [9.121, 6.984, 21.8], [5.302, 3.489, 23.332], [7.353, 8.732, 19.252], [3.875, -0.009, 21.799], [2.494, 6.986, 23.27], [6.453, 5.238, 22.903], [4.99, 1.741, 21.51], [7.562, 1.745, 19.163], [4.982, 5.24, 21.516], [2.184, 8.804, 19.164], [2.463, 8.736, 21.314], [2.214, 5.236, 19.205], [10.039, 6.972, 18.108], [8.982, 3.474, 15.768], [1.205, 8.733, 22.895], [9.433, -0.156, 15.853], [7.715, 8.736, 21.316], [2.305, 1.752, 19.225], [0.051, 3.484, 23.329], [9.126, -0.015, 21.798], [6.456, 8.738, 22.897], [3.594, -0.05, 19.638], [8.728, 8.572, 17.775], [1.202, 5.233, 22.899], [6.298, 6.904, 19.443], [4.959, 0.097, 17.852], [5.943, 5.91, 14.626], [1.707, 5.199, 15.916], [8.86, 4.473, 13.316], [3.426, 5.091, 17.572], [2.223, 6.995, 15.777], [5.124, 9.026, 14.53], [5.187, 4.114, 14.581], [7.749, 5.822, 15.238], [4.758, 6.856, 11.404], [9.147, 1.727, 17.726], [5.133, -0.141, 15.886], [5.04, 7.21, 15.808], [9.165, 1.582, 15.076], [1.097, 0.144, 18.99], [1.868, 1.991, 15.016], [6.331, 8.35, 11.676], [3.212, 8.917, 13.974], [2.446, 6.09, 12.82], [3.609, 1.814, 17.713], [3.718, 1.887, 14.297], [2.216, 8.896, 15.79], [2.426, 7.695, 11.711], [1.697, 0.257, 16.01]]}, "run_times": ["melt and quench of 2 cells with the learned potential PET-MAD, 64 runs (167 atoms): 2,119 to 5,516 s each on 4 vCPUs (AMD EPYC, Intel Xeon).", "r²SCAN relaxation, 127 runs (167 atoms): 116 to 1,240 s each on 16 vCPUs (AMD EPYC, Intel Xeon).", "HSE06 single point, 4 runs (167 atoms): 439 to 842 s each on 16 vCPUs (AMD EPYC, Intel Xeon)."]}